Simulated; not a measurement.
{"formula": "In2SnSe4", "space_group": "C2/m", "property": "optical response and colour of a metal", "method": {"name": "r²SCAN+rVV10", "program": "dft", "known_error": "In our tests on 21 metals, its reflectance near 633 nm missed the measured one by 4 percentage points in the median, but by 19 to 28 in copper, TiN and AuAl₂, and in an earlier test by 38 in VN."}, "notes": ["The spectrum is that of independent particles, without local fields or spin–orbit coupling. The free electrons' damping isn't calculated, but taken as 0.1 eV. The transitions between bands are smeared by 0.1 eV, and their lifetimes, which would smooth peaks and dips, are left out.", "A reflectance is a flat surface's at normal incidence, and the colour is that of its mirror reflection in daylight. They and ε are means over polarisations. The film is free-standing and has that mean ε, and the sunlight is AM1.5G. The sphere is far smaller than the wavelength, and a value for a range is a mean over photon energy. The dip is the lowest clear local minimum from 390 to 750 nm, and its place is only rough."], "caution": "Some of these results are doubtful; see the notes after them.", "structure": {"cell": {"a": 14.916, "b": 4.05, "c": 6.808, "beta": 113.47}, "sites": [["In", "4i", 0.2659, 0, 0.2827], ["Sn", "2a", 0, 0, 0], ["Se", "4i", 0.1302, 0, 0.4623], ["Se", "4i", 0.3563, 0, 0.0085]], "relaxed_in": "r²SCAN+rVV10", "starting_structure": "a calculated one from the Alexandria database"}, "values": {"unscreened_plasma_energy_of_free_electrons_eV": null, "polarisation_of_plasmon_and_onset": "none, as they are those of the mean ε", "lowest_plasmon_eV": null, "interband_onset_eV": 0.79, "reflectance_percent": {"450 nm": 38, "550 nm": 36, "633 nm": 34, "650 nm": 34}, "permittivity_at_633_nm": {"ε1": 13, "ε2": 5.5}, "dip_in_reflectance": {"wavelength_nm": 700, "reflectance_percent": 33}, "interband_ε2": {"0.5 eV": 0.03, "0.75 eV": 0.67, "1 eV": 6.4, "1.25 eV": 8.4, "1.5 eV": 6.6, "2 eV": 5.8, "3 eV": 11, "5 eV": 8.3}, "colour_CIELAB": {"L*": 67, "a*": -1, "b*": -3, "C*": 3}, "sunlight_absorbed_by_an_opaque_piece_percent": 64, "daylight_through_a_10_nm_film_percent": 42, "width_of_hyperbolic_range_eV": 0.0, "absorption_of_a_small_sphere_in_water_um2_per_um3": {"400 to 700 nm": 6.8, "700 to 1350 nm": 2.9}, "mean_interband_ε2_from_800_to_2500_nm": 4.8}, "ground_state": {"method": "r²SCAN+rVV10", "program": "dft", "energy_above_hull_meV_per_atom": 38, "magnetic_order": "none"}, "notes_on_the_results": {"notes": ["In this method it is a semimetal, whose few free carriers depend on how the Fermi level is smeared. Their plasma energy comes out about 0.5 eV (0.6 at 8° from a, 0.5 along b and 0.3 nearly perpendicular to the ab plane), which is too rough to count as a value, and the plasmon gets none either.", "Up to 8 eV, the mean ε₂ of the transitions between bands has local peaks of 8.6 at 1.2 eV and 15 at 3.6 eV. It first reaches 1 at 0.79 eV.", "At 633 nm, depending on the polarisation, the reflectance runs from 32 to 36%, a contrast of 4 points.", "The absorption of a small sphere of it in water has no strong, clear peak between 0.5 and 5 eV, but rises to 62 μm² per μm³ by 5 eV. The sphere's plasmon needs ε₁ near −3.5 and a small ε₂.", "From 5.26 eV to 6.63 eV, ε₁ is negative for one polarisation and positive for another, and that is the widest of several such stretches. But to count as hyperbolic it has to be larger in size than ε₂ in both, and no such range is 0.05 eV wide. Within that stretch it comes nearest at 5.60 eV, where ε is −1.8 + 4.7i perpendicular to the bc plane and 1.2 + 7.2i along b.", "The remaining notes are on the crystal's structure and ground state.", "The ground state's bands, in r²SCAN+rVV10, touch or overlap only slightly, and that functional can close a real gap."]}, "run_times": {"this_property": ["r²SCAN+rVV10 single point with independent-particle optics (7 atoms, 384 k-points, 52 empty bands): 14 min on 16 vCPUs (AMD EPYC)."]}}